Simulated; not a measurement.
{"film": "amorphous In–Zn oxide (In:Zn = 1:2)", "defect": "a proton", "series": "Protons in whole cells of amorphous In–Ga–Zn oxides, from film to film", "method": "Plane-wave PAW DFT in our DFT code, at the one k-point (¼, ¼, ¼) and at the film's own fixed lattice. r²SCAN found the structures, with the middle of a smooth cutoff at 330 eV in the searches and then at 540 eV. HSE06, DD-PBE0 and HISS are single points at those structures, at 510 eV. DD-PBE0 has 1/ε∞ = 0.249 of exact exchange, by the film's calculated ε∞, and HISS is a double range-separated hybrid. An even number of electrons was relaxed without spin, and then tested for a lower magnetic state in r²SCAN, but not in the hybrids. \"HSE06, relaxed\" has each structure converged again in HSE06. The search alone was at the k-point (½, ½, ½). A site is named by the metals about its O in the perfect film. The proton was relaxed from three starts on every O, and from more on the lower ones, with no anneal of the film. The hydride was relaxed in holes throughout the cell, and again about the lowest. A minimum or a hop wasn't kept if its atoms that move over 0.5 Å are 20 or more, and form a chain across the cell, and so join their own images. A glass can relax for good when it's disturbed. So at low or limiting minima the defect was undone and the film relaxed, and any gain of over 0.05 eV was added back there, and at each minimum that is nearer to that film than to the first. That test can miss a gain, so a low site may still owe some of its depth to one. It can also find a gain that a form hadn't taken, which puts that form too high. At −1, H was also searched throughout the cell as a hydroxyl beside two electrons that metals trap, mostly by drawing two metals together as the O between them made way. That search was at (¼, ¼, ¼), and passed over any form whose undoing left the glass itself lower. Each such form has its own correction for images. It had no hops, so how fast it arises is unknown. The table's energies are r²SCAN single points at 540 eV on the search's structures. An O's lowest minimum may also be one that the search for hops came upon, and the low sites were searched hardest. The cell's lowest were relaxed again at 540 eV. A linear fit of ours, of the hybrids' energies to interatomic distances, then picked any further minima of charge +1 that a hybrid might put under the lowest, and up to three of those were converged too. One was passed over if it lay in another relaxed film, or if its own or a neighbour's undoing showed a gain in r²SCAN, or by that fit one of over half its depth in a hybrid. No value is the fit's. A formation energy has the Fermi level at the same method's conduction edge, with the atoms at rest, counts O from ½O₂ and H from ½H₂, and has Kumagai and Oba's correction for a charge's images, as the mean over the cell's converged structures at that charge. The level is the Fermi level at which the lowest forms that were found at the two charges tie, wherever they lie in the cell. It's counted from that edge, so one in the gap is negative. Lengths, charges and harmonic wavenumbers are r²SCAN's. In, Ga and Zn count as bonded to O within 2.65, 2.35 and 2.5 Å, and to H within 2.45, 2.2 and 2.25. A bond to O is broken or made if it passes that by 0.15 Å on both sides.", "film's_making": "The film is modelled by 7 cubic, periodic and stoichiometric cells of 156 atoms, with no surface and no hydrogen of their own. A learned potential cooled each from a melt, at 10 K/ps from 1,900 to 700 K, at no pressure. 1 more of this film's cells was dropped for beginning to crystallise. r²SCAN relaxed the cells to zero pressure, though a cube keeps a shear stress of about 1 GPa, and aged them: it put a vacancy (neutral, and +2) or a proton at each O, or a hydride beside each metal atom, relaxed, undid that and relaxed again, and kept any form that was over 0.04 eV lower with no O–O or metal–metal bond. A wider search can still find lower ones. A sputtered or ALD film isn't made so, and its structure may differ.", "known_errors": "In six cells of different compositions, r²SCAN's search for the proton went on with more starts at every O and about 70% more hops, which lowered the lowest site in one, by 0.06 eV. An anneal by a learned potential, of 32 ps at up to 900 K, then led to a deeper site in two, by 0.12 and 0.18 eV (9 and 15% of the long-range barrier), or in all six, by up to 0.5, if changes that span the cell count. None of those cells was of lowered density. Some of a site's depth in a hybrid may be a gain of the film's that r²SCAN lacks. The remaining tests were of defects at single sites in such films. Forms in five compositions were relaxed again in cells eight times as large, in r²SCAN at the lower cutoff and with no new search. Some bare vacancies then gave their electrons to the band, and fell by 0.4 to 1.5 eV (30% of r²SCAN's gap or more), so the small cell can hold forms that a film wouldn't. They were all three neutral ones whose filled level lay within 0.3 eV of the conduction edge, three of 13 from there to 0.7, and seven of nine at +1 within 0.6, but none of 13 deeper forms. With electrons kept at the defect, 39 levels moved by 0.05 eV (root mean square; 4% of that gap), and 81 formation energies by 0.06, but 20 others, in which more than five atoms move over 0.5 Å, by 0.18 (15%). At the same structures, 16 r²SCAN levels differed in VASP by 0.04 eV, and 40 formation energies by 0.07 (root mean squares; 3 and 5% of the gap). From each method's conduction edge, 29 levels lay on average 0.57 eV higher in r²SCAN than in the RPA with G₀W₀'s edge, and 0.40 higher in HSE06 (19 and 14% of G₀W₀'s gap). DD-PBE0's and HISS's differed from the RPA's by 2 and 5% of it (root mean squares), though their gaps are 17% wider. Those tests were made before the hydroxyl was searched at −1. With about twice the starts its energy stayed within 0.05 eV at 17 of 24 sites, fell at six, by up to 0.3 eV (about 25% of r²SCAN's gap), and rose at one, by 0.4. A site then also starts from the whole cell's other minima, which lowered about one in eight, by a median of 0.3 eV and up to 1.2. Others may be missed by as much. In cells eight times as large, 20 forms with two electrons trapped beside one H were relaxed again too. Five of the nine whose filled level lay over r²SCAN's conduction edge or within 0.3 eV of it gave them to the band, but none of 11 deeper ones. With their electrons kept, their levels moved by 0.05 eV (root mean square; 3% of r²SCAN's gap). With the hydroxyl, 13 r²SCAN levels differed in VASP by 0.02 eV (2% of the gap), and 11 lay on average 0.57 eV over the RPA's, HSE06's 0.36 over, DD-PBE0's 0.04 under and HISS's 0.06 over (19, 12, 1 and 2% of G₀W₀'s gap). The correction for images puts its whole charge at the H, which by a model of two point charges lowers its level by about 0.02 eV.", "lab_check": "We found no measured thermodynamic level or formation energy of this defect in an amorphous film, so those and their trends with composition are unchecked. r²SCAN and HSE06 make H a shallow donor in crystalline ZnO, In₂O₃ and β-Ga₂O₃, as H or muonium is observed to be, while DD-PBE0 and HISS put its (+1/−1) level 0.3 eV under β-Ga₂O₃'s conduction edge. In dense amorphous InGaZnO₄ each method makes the lowest H⁺ stabler than the lowest H⁻ up to the conduction edge, in all eight cells, and in HSE06 no neutral atom was stable at any of 58 sites, as measured carriers and muons imply. A hydroxyl beside two trapped electrons, which was searched after that check, is stabler than the cell's lowest H⁺ at the edge in one of them in DD-PBE0 and HISS, and in none in r²SCAN or HSE06. With no bar set, H⁻'s filled level there (at the 50 or so sites where it stood out from the valence band) was on average 27% shallower in HSE06 than a measured state that grows with H but may be OH's, and 3 to 6% deeper in HISS and DD-PBE0. Five of hydrogen's harmonic wavenumbers in crystalline ZnO and In₂O₃ were 5.3% from measured ones in r²SCAN (root mean square, with the stretches' anharmonicity taken out), which just misses our bar of 5%. HSE06's gap of amorphous InGaZnO₄ is 21% under measured ones, and DD-PBE0's and HISS's are 8 to 9% over.", "cell": {"name": "cell 3", "atoms": "In24 Zn48 O84", "side_Å": 12.44, "film's_density_g/cm³": 6.17, "defects_per_cm³": "5e+20"}, "table_in_r²SCAN": {"columns": "the O and its metals; and at its lowest minimum, H's distances to that O and to the next in Å, the furthest move of an atom of the film in Å, and the energy. Energies are in eV, over the table's lowest.", "rows": ["72 In2Zn2 0.972 2.18 0.5 1.01", "73 In2Zn3 0.975 1.99 0.2 0.78", "74 InZn2 0.974 1.99 0.3 0.75", "75 In2Zn2 0.995 1.72 0.8 0.68", "76 In2Zn2 0.974 2.01 1.1 1.09", "77 InZn3 0.967 2.29 0.8 0.82", "78 In3Zn 0.988 1.93 0.5 0.87", "79 In3Zn 0.976 2.09 0.4 0.58", "80 Zn4 0.966 2.50 0.6 0.72", "81 Zn4 1.000 1.65 0.8 0.89", "82 InZn3 1.015 1.68 0.3 1.64", "83 In2Zn2 1.027 1.54 0.3 1.91", "84 InZn3 0.978 1.96 0.7 0.88", "85 In3Zn 0.989 1.84 0.6 1.34", "86 Zn4 1.008 1.66 1.1 0.91", "87 InZn3 1.012 1.59 0.8 1.00", "88 Zn5 0.980 2.03 0.4 1.04", "89 In2Zn2 0.966 2.47 1.3 1.18", "90 Zn4 0.995 1.71 0.8 1.08", "91 Zn4 0.980 1.97 0.3 1.71", "92 Zn4 0.972 2.05 1.0 0.94", "93 In4 0.996 1.80 0.4 1.45", "94 In3Zn 0.991 1.70 0.7 1.44", "95 In2Zn2 0.966 2.56 0.7 1.40", "96 In2Zn2 0.985 1.81 1.0 1.18", "97 In2Zn2 1.002 1.69 0.5 1.25", "98 InZn3 0.970 2.65 1.1 0.83", "99 In2Zn2 0.969 2.82 1.4 1.41", "100 In2Zn2 0.973 2.37 0.8 0.73", "101 InZn3 0.975 2.29 0.4 0.94", "102 InZn3 0.983 1.86 0.8 1.06", "103 InZn3 0.979 2.11 0.6 0.63", "104 In2Zn2 0.988 1.78 0.8 1.37", "105 InZn3 0.987 1.73 0.4 0.52", "106 Zn4 0.983 1.88 1.2 1.34", "107 In2Zn2 0.988 1.77 1.2 0.61", "108 In2Zn2 1.041 1.51 0.7 1.30", "109 In2Zn2 0.969 2.24 1.1 0.71", "111 In2Zn2 1.014 1.60 1.2 0.66", "112 In3Zn 1.011 1.59 0.4 0.69", "113 InZn3 0.976 1.94 0.8 1.20", "114 In2Zn2 0.972 2.48 0.3 1.03", "115 Zn5 0.970 2.31 0.4 0.71", "116 In2Zn2 1.015 1.61 0.6 1.33", "117 InZn3 0.988 1.79 0.5 1.15", "118 Zn4 1.009 1.63 1.4 0.95", "119 In2Zn2 0.980 1.89 1.3 0.93", "120 InZn3 0.968 1.99 0.7 0.45", "121 InZn3 0.987 1.69 0.7 1.00", "122 In2Zn2 1.048 1.49 0.7 1.63", "123 In2Zn2 1.056 1.37 0.9 1.17", "124 InZn3 0.999 1.62 0.4 0.00", "125 In2Zn2 0.976 1.92 0.5 0.89", "126 In4 1.062 1.43 0.6 0.97", "127 In2Zn3 0.974 2.11 1.0 1.00", "128 In2Zn2 1.026 1.54 0.7 1.74", "129 In2Zn2 1.016 1.51 0.7 0.95", "130 In3Zn 0.979 2.11 0.6 0.71", "131 InZn3 0.966 2.46 0.5 0.67", "133 In2Zn2 0.984 1.75 0.5 1.58", "134 In3Zn 0.996 1.86 0.5 1.62", "135 In4 0.987 1.92 0.6 0.88", "136 In2Zn2 0.973 2.31 0.8 0.99", "137 Zn4 0.982 1.89 1.1 1.33", "138 In2Zn2 0.975 2.31 0.7 0.96", "139 In2Zn 0.996 1.77 0.5 0.97", "140 In2Zn2 0.997 1.61 0.8 0.78", "141 In2Zn2 0.983 1.91 0.8 0.98", "142 In3 1.000 1.63 0.2 0.50", "143 In2Zn2 1.021 1.55 0.7 1.01", "144 InZn3 0.970 2.23 0.7 1.13", "145 In2Zn2 0.967 2.28 0.6 0.89", "146 In3Zn 0.999 1.67 0.4 1.24", "147 In2Zn2 0.992 1.59 1.7 0.47", "148 In2Zn2 0.990 1.76 0.5 0.64", "149 InZn3 1.042 1.50 1.3 0.91", "150 InZn4 0.991 1.80 0.5 0.82", "151 Zn4 0.968 2.25 1.1 0.65", "152 InZn3 0.991 1.79 0.8 1.29", "153 In2Zn2 0.973 2.14 0.9 0.39", "154 In2Zn2 1.002 1.70 1.4 1.00", "155 Zn4 0.998 1.80 0.6 0.67"], "mean_eV": 0.99, "standard_deviation_eV": 0.34, "mean_by_metals_eV": {"InZn3": "0.90 at 18 sites", "Zn4": "1.02 at 11 sites", "In2Zn2": "1.05 at 34 sites", "In3Zn": "1.06 at 8 sites", "In4": "1.10 at 3 sites"}}, "O_on_which_no_minimum_was_kept": {"In2Zn2": 1, "InZn3": 1}, "cell's_gap_eV": {"r²SCAN": 0.9, "HSE06": 1.99, "DD-PBE0": 2.67, "HISS": 2.89, "HSE06, relaxed": 2.07}, "lowest_at_charge_+1": [{"site": "O 124 (InZn3)", "its_metals_in_the_perfect_film_(and_how_many_O_each_has)": "Zn at 1.91 Å (4 O), Zn at 2.00 Å (5 O), In at 2.11 Å (6 O), Zn at 2.40 Å (5 O)", "hydrogen_is": "a hydroxyl", "hydrogen": [{"nearest_O_Å": 0.999, "next_O_Å": 1.62, "between_those_O_Å": 2.61, "nearest_O's_metals": "Zn at 1.98 Å (4 O), Zn at 2.17 Å (5 O), In at 2.21 Å (6 O)", "Bader_charge_e": 0.61}], "H's_wavenumbers_cm⁻¹": [3006, 1225, 956], "film's_change": {"furthest_move": "Zn by 0.39 Å"}, "atoms_within_3.5_Å_xyz": "H 0.00 0.00 0.00; O 0.86 0.15 0.49; O -1.45 -0.31 -0.64; Zn -1.94 0.81 0.92; Zn 2.04 -1.04 -0.58; Zn 0.59 -0.46 2.56; In 1.03 2.30 0.96; In -1.15 -2.44 -0.76; O -1.06 2.65 0.51; O -1.43 -0.09 2.55; O 1.02 -2.71 -0.67; Zn -1.42 0.09 -2.62; O 1.37 2.63 -1.15; O 2.26 -0.50 -2.44; Zn 1.65 1.34 -2.63; O -0.73 -1.68 -2.91; O 0.67 1.61 2.97; O -1.01 -3.04 1.30; O -0.28 1.62 -3.07", "formation_energy_eV": {"r²SCAN": -1.56, "HSE06": -1.41, "DD-PBE0": -1.12, "HISS": -1.09, "HSE06, relaxed": -1.38}}], "lowest_H⁻_at_charge_−1,_from_148_starts": [{"hydrogen_is": "H on metal", "hydrogen": [{"nearest_O_Å": 2.415, "its_metals": "Zn at 1.65 Å (4 O), Zn at 1.81 Å (4 O)", "Bader_charge_e": -0.44}], "H's_wavenumbers_cm⁻¹": [1467, 818, 748], "film's_change": {"furthest_move": "Zn by 0.36 Å"}, "atoms_within_3.5_Å_xyz": "H 0.00 0.00 0.00; Zn 1.07 0.90 0.88; Zn 0.41 -1.64 -0.63; O -0.83 -2.10 0.87; O 1.43 1.90 -1.16; O 1.19 -0.71 -2.29; O -2.52 1.30 0.53; In -2.63 -0.79 0.97; O 1.24 -0.04 2.73; Zn 0.05 -1.53 2.60; O 3.04 0.46 0.82; Zn 0.65 1.15 -2.91; Zn -2.01 2.08 -1.37; O 0.39 2.52 1.96; O 2.13 -2.69 -0.35; O -0.77 -2.78 -1.95", "formation_energy_eV": {"r²SCAN": 0.91, "HSE06": 0.75, "DD-PBE0": 0.44, "HISS": 0.33, "HSE06, relaxed": 0.71}}, {"hydrogen_is": "H on metal", "hydrogen": [{"nearest_O_Å": 2.63, "its_metals": "Zn at 1.73 Å (4 O), Zn at 1.77 Å (4 O)", "Bader_charge_e": -0.48}], "H's_wavenumbers_cm⁻¹": [1269, 1114, 598], "film's_change": {"furthest_move": "O by 0.91 Å", "move_over_0.5_Å": "1 O and 1 Zn", "bonds_broken": "1 Zn–O", "bonds_made": "1 Zn–O"}, "atoms_within_3.5_Å_xyz": "H 0.00 0.00 0.00; Zn 1.11 0.35 -1.29; Zn -0.96 1.46 -0.28; O -1.72 0.95 1.74; O 2.39 1.36 0.11; O 2.17 -1.33 -1.20; In -1.69 -1.17 1.94; O -2.29 0.71 -1.53; Zn 1.47 -2.44 0.30; O 0.39 2.19 -1.81; O 0.22 -2.41 1.76; O 0.24 -0.44 -3.01; Zn 2.31 0.70 2.00; O -0.34 3.10 0.68; O -2.62 -1.91 0.18", "formation_energy_eV": {"r²SCAN": 1.05, "HSE06": 0.9, "DD-PBE0": 0.59, "HISS": 0.47, "HSE06, relaxed": 0.86}}], "level_(+1/−1)_with_H⁻_alone_at_−1,_from_the_conduction_edge_eV": {"r²SCAN": 1.24, "HSE06": 1.08, "DD-PBE0": 0.78, "HISS": 0.71, "HSE06, relaxed": 1.04}, "methods_agree_on_its_sign": true, "lowest_hydroxyls_beside_two_trapped_electrons_at_charge_−1,_from_405_starts": [{"hydrogen_is": "a hydroxyl", "hydrogen": [{"nearest_O_Å": 0.962, "next_O_Å": 2.61, "between_those_O_Å": 2.99, "nearest_O's_metals": "Zn at 1.93 Å (4 O), Zn at 2.00 Å (5 O)", "Bader_charge_e": 0.54}], "trapped_electrons": {"of_the_highest_filled_level": "In with 3 O has 17% (and gains 0.67 e), In with 4 O has 11% (and gains 0.44 e)", "closest_of_those_metals": "In–In at 2.66 Å, against 3.07 in the perfect film"}, "H's_wavenumbers_cm⁻¹": [3787, 737, 576], "film's_change": {"furthest_move": "O by 2.35 Å", "move_over_0.5_Å": "5 O, 3 Zn and 1 In", "bonds_broken": "4 In–O and 4 Zn–O", "bonds_made": "2 In–O and 4 Zn–O"}, "atoms_within_3.5_Å_xyz": "H 0.00 0.00 0.00; O -0.76 0.56 -0.16; Zn -0.20 1.82 -1.51; Zn -2.14 -0.33 -1.30; O -0.34 -2.04 -1.59; O 1.62 0.98 -1.89; In 0.77 -2.80 0.23; O 1.40 -1.80 1.93; Zn -2.28 -0.70 1.85; O -0.81 0.24 2.92; In 1.44 -1.11 -2.47; In 1.26 0.08 2.88; O 0.95 2.58 1.58; O -2.74 -1.62 0.16; Zn 2.41 2.06 0.51; O 2.85 0.44 1.48; O 2.38 -2.16 -0.88", "formation_energy_eV": {"r²SCAN": 0.26, "HSE06": -0.11, "DD-PBE0": -0.42, "HISS": -0.62, "HSE06, relaxed": -0.16}, "notes": ["Here, in r²SCAN, the highest filled level lies over the conduction edge or within 0.3 eV of it, so in a larger cell the band may take its electrons.", "It came from the search at a single site, whose runs are in that one's record.", "The film doesn't go back once this form is undone, but in r²SCAN stays 0.57 eV over where it began, which could hide a gain of its own."]}, {"hydrogen_is": "a hydroxyl", "hydrogen": [{"nearest_O_Å": 0.995, "next_O_Å": 1.64, "between_those_O_Å": 2.63, "nearest_O's_metals": "Zn at 2.00 Å (4 O), Zn at 2.18 Å (5 O), In at 2.24 Å (6 O)", "Bader_charge_e": 0.6}], "trapped_electrons": {"of_the_highest_filled_level": "In with 4 O has 19% (and gains 0.62 e)"}, "H's_wavenumbers_cm⁻¹": [3074, 1203, 936], "film's_change": {"furthest_move": "O by 1.32 Å", "move_over_0.5_Å": "1 O", "bonds_broken": "1 In–O", "bonds_made": "1 Zn–O"}, "atoms_within_3.5_Å_xyz": "H 0.00 0.00 0.00; O 0.87 0.11 0.47; O -1.48 -0.30 -0.64; Zn -1.95 0.84 0.92; Zn 2.01 -1.10 -0.63; Zn 0.60 -0.46 2.55; In 1.03 2.31 0.92; In -1.13 -2.40 -0.77; O -1.06 2.63 0.52; O -1.44 -0.06 2.54; Zn -1.40 0.16 -2.61; O 1.02 -2.80 -0.67; O 1.43 2.65 -1.17; O 2.26 -0.47 -2.46; O -0.69 -1.61 -2.92; Zn 1.65 1.38 -2.64; O -1.11 -2.97 1.29; O 0.70 1.63 2.95", "formation_energy_eV": {"r²SCAN": 0.24, "HSE06": 0.09, "DD-PBE0": -0.17, "HISS": 0.03, "HSE06, relaxed": 0.02}, "notes": ["Here, in r²SCAN, HSE06, HISS and relaxed HSE06, the highest filled level lies over the conduction edge or within 0.3 eV of it, so in a larger cell the band may take its electrons.", "The film doesn't go back once this form is undone, but in r²SCAN stays 0.73 eV over where it began, which could hide a gain of its own."]}, {"hydrogen_is": "a hydroxyl", "hydrogen": [{"nearest_O_Å": 0.97, "next_O_Å": 2.05, "between_those_O_Å": 2.92, "nearest_O's_metals": "In at 2.11 Å (5 O), In at 2.46 Å (7 O), In at 2.50 Å (4 O)", "Bader_charge_e": 0.56}], "trapped_electrons": {"of_the_highest_filled_level": "In with 3 O has 14% (and gains 0.65 e), In with 4 O has 11% (and gains 0.46 e)", "closest_of_those_metals": "In–In at 2.69 Å, against 3.07 in the perfect film"}, "H's_wavenumbers_cm⁻¹": [3631, 1001, 617], "film's_change": {"furthest_move": "O by 2.72 Å", "move_over_0.5_Å": "3 O and 1 Zn", "bonds_broken": "2 In–O and 1 Zn–O", "bonds_made": "2 In–O and 3 Zn–O"}, "atoms_within_3.5_Å_xyz": "H 0.00 0.00 0.00; O -0.60 0.74 0.17; O 0.23 -2.03 -0.20; O 1.19 0.77 -1.74; In -2.23 0.21 -1.05; In 0.73 -1.26 -2.22; O 1.98 1.47 1.13; In 0.98 2.55 -0.34; In 0.65 0.79 2.58; In -1.91 0.05 2.19; In 2.08 -1.87 0.87; O -2.78 -1.03 0.63; Zn -1.58 -2.58 0.44; O -1.54 -0.98 -2.60; O 2.78 -1.62 -1.16; Zn 3.12 0.45 -1.35; O 1.70 -1.09 2.85", "formation_energy_eV": {"r²SCAN": 0.37, "HSE06": 0.0, "DD-PBE0": -0.3, "HISS": -0.38, "HSE06, relaxed": -0.03}, "notes": ["The film doesn't go back once this form is undone, but in r²SCAN stays 0.80 eV over where it began, which could hide a gain of its own."]}], "that_level_with_the_lower_of_H⁻_and_a_hydroxyl_beside_two_trapped_electrons_eV": {"r²SCAN": 0.9, "HSE06": 0.65, "DD-PBE0": 0.35, "HISS": 0.24, "HSE06, relaxed": 0.61}, "methods_agree_on_that_one's_sign": true, "note_on_it": "In r²SCAN it rests on a shallow trap, whose electrons the band may take in a larger cell.", "notes": ["The defect was undone at 76 minima of charge +1, and the film gained under 0.05 eV at each."], "run_times": ["rough r²SCAN relaxations of a search, in our DFT code, 176 runs (156 to 157 atoms): 111 to 2,249 s each on 4 vCPUs (AMD EPYC, Intel Xeon).", "r²SCAN single points at the search's sites, with the search for lower states, in our DFT code, 4 runs (157 atoms): 37 to 70 s each on one H200.", "r²SCAN relaxation and single point, in our DFT code, 3 runs (157 atoms): 11 to 12 s each on one H200.", "single points in HSE06, DD-PBE0, HISS, with the search for lower states, in our DFT code, 14 runs (156 to 157 atoms): 34 to 42 s each on one H200.", "HSE06 relaxation and single point, in our DFT code, 4 runs (156 to 157 atoms): 17 to 23 s each on one H200.", "r²SCAN relaxation and single point, in our DFT code, 5 runs (156 to 157 atoms): 125 to 300 s each on 8 vCPUs (AMD EPYC, Intel Xeon).", "rough r²SCAN relaxations of a search, in our DFT code (156 atoms): 36 s on 8 vCPUs (AMD EPYC).", "single points in r²SCAN, HSE06, DD-PBE0, HISS, with the search for lower states, in our DFT code (156 atoms): 93 s on one H200.", "single points in HSE06, with the search for lower states, in our DFT code (156 atoms): 37 s on one H200.", "the whole cell's rough r²SCAN force constants, by finite differences, in our DFT code, 11 runs (157 atoms): 100 to 114 s each on one H200.", "r²SCAN saddle search and single point, in our DFT code, 10 runs (157 atoms): 12 to 20 s each on one H200.", "HSE06 saddle search and single point, in our DFT code, 10 runs (157 atoms): 20 to 33 s each on one H200.", "the molecule H₂ in each method, in our DFT code (2 atoms): 80 s on one H200.", "r²SCAN saddle search and single point, in our DFT code, 8 runs (157 atoms): 193 to 478 s each on 8 vCPUs (AMD EPYC, Intel Xeon).", "single points in HSE06, DD-PBE0, HISS, with the search for lower states, in our DFT code, 10 runs (157 atoms): 38 to 60 s each on one H100.", "HSE06 saddle search and single point, in our DFT code, 8 runs (157 atoms): 24 to 36 s each on one H100.", "the whole cell's rough r²SCAN force constants, by finite differences, in our DFT code, 8 runs (157 atoms): 111 to 143 s each on one H100.", "r²SCAN force constants by finite differences, in our DFT code, 3 runs (157 atoms): 9 to 18 s each on one H200.", "HSE06 relaxation and single point, in our DFT code, 2 runs (157 atoms): 24 to 27 s each on one H100.", "r²SCAN force constants by finite differences, in our DFT code, 2 runs (157 atoms): 438 to 444 s each on 8 vCPUs (Intel Xeon)."]}